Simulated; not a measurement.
{"formula": "V2SiC", "space_group": "P6_3/mmc", "property": "optical response and colour of a metal", "method": {"name": "r²SCAN", "program": "dft", "known_error": "In our tests on 21 metals, its reflectance near 633 nm missed the measured one by 4 percentage points in the median, but by 19 to 28 in copper, TiN and AuAl₂, and in an earlier test by 38 in VN."}, "notes": ["The spectrum is that of independent particles, without local fields or spin–orbit coupling. The free electrons' damping isn't calculated, but taken as 0.1 eV. The transitions between bands are smeared by 0.1 eV, and their lifetimes, which would smooth peaks and dips, are left out.", "A reflectance is a flat surface's at normal incidence, and the colour is that of its mirror reflection in daylight. They and ε are means over polarisations. The film is free-standing and has that mean ε, and the sunlight is AM1.5G. The sphere is far smaller than the wavelength, and a value for a range is a mean over photon energy. The dip is the lowest clear local minimum from 390 to 750 nm, and its place is only rough.", "The lowest plasmon is taken as the first energy at which ε₁ rises through zero with an ε₂ under 2, or under 5 if that zero is sharp. The strongest peak of energy loss can lie far higher. Over 8 eV ε₁ often grazes zero, so the plasmon can be many eV wide, and another zero could have counted. Its energy hasn't been tested against measurement."], "structure": {"cell": {"a": 2.947, "c": 11.884}, "sites": [["V", "4f", "1/3", "2/3", 0.5935], ["Si", "2c", "1/3", "2/3", 0.25], ["C", "2a", 0, 0, 0]], "relaxed_in": "r²SCAN", "starting_structure": "a calculated one from the Alexandria database"}, "values": {"unscreened_plasma_energy_of_free_electrons_eV": 3.5, "least_unscreened_plasma_energy_over_polarisations_eV": 3.32, "polarisation_of_plasmon_and_onset": "none, as they are those of the mean ε", "lowest_plasmon_eV": 21.91, "interband_onset_eV": null, "reflectance_percent": {"450 nm": 44, "550 nm": 49, "633 nm": 52, "650 nm": 54}, "permittivity_at_633_nm": {"ε1": 0.93, "ε2": 19}, "dip_in_reflectance": {"wavelength_nm": 410, "reflectance_percent": 41}, "interband_ε2": {"0.5 eV": 41, "0.75 eV": 33, "1 eV": 22, "1.25 eV": 31, "1.5 eV": 43, "2 eV": 19, "3 eV": 13, "5 eV": 15}, "colour_CIELAB": {"L*": 75, "a*": 0, "b*": 5, "C*": 5}, "sunlight_absorbed_by_an_opaque_piece_percent": 46, "daylight_through_a_10_nm_film_percent": 26, "width_of_hyperbolic_range_eV": 0.0, "absorption_of_a_small_sphere_in_water_um2_per_um3": {"400 to 700 nm": 13, "700 to 1350 nm": 3.6}, "mean_interband_ε2_from_800_to_2500_nm": 33}, "ground_state": {"method": "r²SCAN", "program": "dft", "energy_above_hull_meV_per_atom": 41, "magnetic_order": "none"}, "notes_on_the_results": {"notes": ["The free electrons' plasma energy is 3.50 eV (3.6 across c and 3.3 along c). The mean ε₁ first rises through zero at 0.44 eV, but with an ε₂ of 49 that is too damped to count as a plasmon. The lowest zero that is sharp, or has little loss, is the plasmon at 21.91 eV.", "Up to 8 eV, the mean ε₂ of the transitions between bands has local peaks of 46 at 0.6 eV, 45 at 1.4 eV, 16 at 3.9 eV and 17 at 5.6 eV. It is already over 1 at 0.3 eV, the lowest energy that is looked at, so no onset is given. A clear window, in which it stays under 1 just above the plasmon, is looked for only where the plasmon lies under 5 eV.", "At 633 nm, depending on the polarisation, it reflects 49% across c and 58% along c, a contrast of 9 points.", "Between 0.5 and 5 eV, a small sphere of it in water absorbs with its most prominent peak at 4.36 eV, where its cross-section for each volume is 31 μm² per μm³ and ε is 2.5 + 10i for the polarisation that absorbs most. The sphere's plasmon needs ε₁ near −3.5 and a small ε₂.", "From 2.00 eV to 2.58 eV, ε₁ is negative for one polarisation and positive for another, and that is the widest of several such stretches. But to count as hyperbolic it has to be larger in size than ε₂ in both, and no such range is 0.05 eV wide. Within that stretch it comes nearest at 2.20 eV, where ε is 7.0 + 15i across c and −4.8 + 20i along c."]}, "run_times": {"this_property": ["r²SCAN single point with independent-particle optics (8 atoms, 900 k-points, 50 empty bands): 6.4 min on 4 vCPUs (AMD EPYC)."]}}